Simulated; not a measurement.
{"formula": "Rh3Pt4Zn2", "space_group": "C2/m", "property": "magnetic moments under pressure", "method": {"name": "r²SCAN, from cells of slightly less and more volume with the shape and atoms relaxed, at 0 K", "program": "dft", "known_error": "In our tests of r²SCAN on three strongly magnetic metals, the net moment's fall with pressure was within 12% of the measured one in two of them, but three times too small in YFe₂, and in 29 crystals whose d ln m/d ln V was 1 or more, another meta-GGA found no magnetic order in half, and typically differed by a factor of two in the rest."}, "notes": ["The values leave out spin–orbit coupling."], "caution": "The crystal's structure or ground state is in some doubt; see the notes after the results.", "values": {"log_moment_slope_with_log_volume": null, "hydrostatic_bulk_modulus_GPa": 230}, "structure": {"cell": {"a": 8.579, "b": 3.864, "c": 8.19, "beta": 108.04}, "sites": [["Rh", "2a", 0, 0, 0], ["Rh", "4i", 0.3353, 0, 0.451], ["Pt", "4i", 0.0003, 0, 0.3306], ["Pt", "4i", 0.3336, 0, 0.1105], ["Zn", "4i", 0.3318, 0, 0.7769]], "relaxed_in": "r²SCAN", "starting_structure": "a calculated one from the Alexandria database"}, "ground_state": {"method": "r²SCAN", "program": "dft", "energy_above_hull_meV_per_atom": 50, "magnetic_order": "ferromagnetic", "kind_of_order_is_decided_in_this_method": false}, "notes_on_the_results": {"notes": ["With 2% less and more volume (steps of 0.02 in ln V), and the shape and atoms relaxed, in the same magnetic order, the pressure changes by +4.89 and −4.33 GPa, which is a bulk modulus of 230 GPa. Each 1% of volume changes a by 0.35%, b by 0.31% and c by 0.34%, and the angles too.", "The moments are lost when squeezed, so no slope is given. From the squeezed cell to the stretched one, the integral of the spin density's size is 0.000, 0.085 and 0.153 μB per atom.", "The remaining notes are on the crystal's structure and ground state.", "The magnetic order is undecided, since the lowest states are too close to rank with confidence. DFT often gives a metal weak moments that the real one lacks, so this one's may not be real.", "The moments vanish in a run with spin–orbit coupling, so the magnetic order that is given may exist only without it."]}, "run_times": {"this_property": ["r²SCAN relaxation in a fixed cell, 11 runs (9 atoms, 675 k-points, spin-polarised): from 66 s (1 step) to 2.6 min (4 steps) on 16 vCPUs (Intel Xeon), summing to 19 min."]}}